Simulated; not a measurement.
{"formula": "CaCoZn", "space_group": "Cm", "property": "Bader charges", "method": {"name": "r²SCAN, with Bader's analysis of the density", "program": "our DFT code", "known_error": "In our tests on over 100 crystals, our DFT code's and VASP's mean charges of an element differed by 0.01 e in the median, and by about 0.3 e at most, in perchlorates, where our DFT code's match a calculation with all the electrons."}, "notes": ["Sites are numbered by element in the order of the structure's list, and are given only where an element's atoms differ by 0.05 e or more.", "A Bader charge is not an oxidation state: in a salt it's usually smaller, and in an alloy it also counts how the atoms share the space.", "Our own script averages the atoms' charges, and gives any maximum of the density on a bond between two like atoms of a non-metal or metalloid to those atoms.", "Electrons between the atoms, as in an electride, count as an atom's unless the density has a maximum there.", "The remaining notes are on the crystal's structure and ground state.", "r²SCAN puts the magnetic metals Cr, Fe and Co too low in energy beside many of their compounds, so one that has been made can seem unstable, most of all where that element is among its competing phases.", "r²SCAN can give a metal moments that are too large, or that the real one lacks, and can choose the wrong order."], "structure": {"cell": {"a": 10.472, "b": 4.062, "c": 5.317, "beta": 93.87}, "sites": [["Ca", "2a", 0, 0, 0], ["Ca", "2a", 0.4301, 0, 0.5036], ["Co", "2a", 0.1619, 0, 0.5358], ["Co", "2a", 0.6999, 0, 0.7435], ["Zn", "2a", 0.2732, 0, 0.9855], ["Zn", "2a", 0.7069, 0, 0.2612]], "relaxed_in": "r²SCAN", "starting_structure": "a calculated one from the Alexandria database"}, "values": {"mean_charges_e": {"Ca": 1.28, "Co": -0.7, "Zn": -0.57}, "charges_of_unlike_sites_e": {"Co1": -0.8, "Co2": -0.6, "Zn1": -0.7, "Zn2": -0.45}, "mean_basin_volumes_Å3": {"Ca": 15.0, "Co": 20.4, "Zn": 21.0}}, "ground_state": {"method": "r²SCAN", "program": "our DFT code", "energy_above_hull_meV_per_atom": 117, "magnetic_order": "ferromagnetic"}, "run_times": {"this_property": ["Our DFT code, r²SCAN single point with Bader charges (6 atoms, 768 k-points, spin-polarised): 70 s on 16 vCPUs (AMD EPYC)."]}}